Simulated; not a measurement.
{"formula": "La2CoPtO6", "space_group": "R-3", "property": "refractive index and optical absorption", "method": {"name": "r²SCAN+U by independent particles, moved to HSE06's gap, without excitons, local fields, phonons or spin–orbit coupling", "program": "dft", "known_error": "We have no test on magnets, and in our tests on 54 other crystals with direct gaps over 1.2 eV, it missed the refractive index measured below the gap by 3% on average."}, "notes": ["In a magnet one shift for all transitions is crude, and those within an ion's own shell, which colour many such crystals, are missing. If p, d or f levels of Pt form a band edge, spin–orbit coupling mixes them, which can brighten a weak or forbidden transition, though not one that parity forbids. r²SCAN+U misplaces the f levels of La, so the transitions from or to them are unreliable.", "The onsets share the error of HSE06's gap. In our tests on 44 magnetic insulators of 3d metals, HSE06 missed the measured gap, mostly an edge of absorption, by 0.7 eV on average, and was usually too wide.", "The remaining notes are on the crystal's structure and ground state.", "In our tests on oxides, the gap in r²SCAN with a U missed measured ones by 0.5 eV on average, and was about as often too wide as too narrow.", "r²SCAN+U can choose the wrong magnetic order, or give one to a crystal that really has none."], "caution": "Some of these results are doubtful; see the notes after them.", "values": {"refractive_index_at_long_wavelengths": 2.35, "electronic_permittivity": 5.53, "refractive_index_at_589_nm": 2.45, "refractive_index_at_589_nm_by_polarisation": {"across c": 2.48, "along c": 2.4}, "birefringence_at_long_wavelengths": 0.073, "birefringence_at_589_nm": 0.077, "abbe_number": 17, "onset_of_direct_absorption_at_1_per_μm_eV": 3.64, "onset_above_band_gap_eV": 0.32, "onset_of_direct_absorption_at_10_per_μm_eV": 3.84, "direct_absorption_at_589_nm_per_μm": 0, "efficiency_of_an_ideal_solar_cell_0.5_μm_thick_by_direct_absorption_percent": 0.7}, "structure": {"cell": {"a": 5.705, "c": 13.333}, "sites": [["La", "6c", 0, 0, 0.2511], ["Co", "3a", 0, 0, 0], ["Pt", "3b", 0, 0, 0.5], ["O", "18f", 0.0037, 0.4188, 0.2492]], "relaxed_in": "r²SCAN+U (U = 2.3 eV on Co)", "starting_structure": "a calculated one from the Alexandria database"}, "ground_state": {"method": "r²SCAN+U", "program": "dft", "energy_above_hull_meV_per_atom": 11, "magnetic_order": "antiferromagnetic"}, "notes_on_the_results": {"notes": ["Every transition is moved up by 1.07 eV, which makes the least direct gap 3.50 eV, as in HSE06. The band gap in HSE06 is 3.33 eV, and without phonons nothing is absorbed between the two.", "The transition across r²SCAN+U's least direct gap is forbidden or nearly so: its Kane energy 2|p|²/m is under 0.01 eV. The first transition at that point whose mean Kane energy is 1 eV or more lies 2.32 eV higher.", "The polarisations' onsets lie close together: their spread, from where one reaches 1 per μm to where all do, is 0.05 eV.", "Up to 10 eV, the mean ε₂, smoothed by 0.1 eV, has peaks of 5.3 at 5.0 eV, 5.0 at 6.0 eV and 6.8 at 8.6 eV.", "The order of its spins splits polarisations that the given structure makes alike, so the spread of the onsets is unsure, and the birefringence may owe something to that order.", "The remaining notes are on the crystal's structure and ground state.", "The crystal lies 11 meV per atom above another structure of this formula, one from our own calculations in space group P2_1/c."]}, "run_times": {"this_property": ["HSE06 single point with band energies (20 atoms, 32 k-points, bands at 2 k-points, spin-polarised): 2.0 min on 16 vCPUs (AMD EPYC).", "r²SCAN+U single point with independent-particle optics (20 atoms, 200 k-points, 217 bands, k·p interpolation between the k-points, spin-polarised): 3.3 min on 16 vCPUs (AMD EPYC).", "r²SCAN+U single point with independent-particle optics (20 atoms, 200 k-points, 1 k-point for the optics, 96 empty bands, spin-polarised): 2.8 min on 16 vCPUs (AMD EPYC).", "Together these used 2.1 vCPU-hours."]}}